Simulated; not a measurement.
{"formula": "YNiSb", "space_group": "F-43m", "property": "an insulator's optical gap, which is its quasiparticle gap less the exciton's binding", "method": {"name": "G₀W₀ with the Wannier–Mott model, starting from the crystal as relaxed in r²SCAN", "program": "dft", "as_run": ["Optical gap by G₀W₀, with the Wannier–Mott model in place of the Bethe–Salpeter equation, in the DFT code, from r²SCAN's states on its structure from r²SCAN. Spin–orbit coupling, phonons and the ions' screening are left out."], "by_quantity": ["optical gap: G₀W₀ and the Wannier–Mott model, for the lowest exciton, which may be dark or indirect; estimated for the indirect exciton, with the direct one at 1.41 eV, and with the binding by the Wannier–Mott model"], "in_general": "The lowest singlet exciton's binding energy is taken off G₀W₀'s gap from r²SCAN. Spin–orbit coupling, phonons and the ions' screening are left out. The result missed 45 measured optical gaps above 3 eV by 0.4 eV on average, against HSE06's 0.8. It averaged 0.3 eV too low above 5 eV. Those tests extrapolated the basis, where this calculation takes the DFT code's correction for it, and their errors needn't hold where compact d or f levels form a band edge. The DFT code calculates the quasiparticle levels and solves the equation. Our own scripts extrapolate both in k-points, apply the DFT code's correction for the incomplete basis, subtract the binding from the gap, and use the Wannier–Mott formula for an exciton that is too wide.", "caveats": ["No parameter was fitted to measurement, but r²SCAN is G₀W₀'s usual start here because it came nearest to measured gaps in tests, which may have included this crystal."]}, "notes": ["Optical gap by G₀W₀, with the Wannier–Mott model in place of the Bethe–Salpeter equation, in the DFT code, from r²SCAN's states on its structure from r²SCAN. Spin–orbit coupling, phonons and the ions' screening are left out."], "caution": "Some of these results are doubtful; see the notes after them.", "structure": {"cell": {"a": 6.33}, "sites": [["Y", "4a", 0, 0, 0], ["Ni", "4c", 0.25, 0.25, 0.25], ["Sb", "4b", 0.5, 0.5, 0.5]], "relaxed_in": "r²SCAN", "starting_structure": "a measured one from the Crystallography Open Database"}, "values": {"optical_gap_by_G₀W₀_and_the_Wannier–Mott_model_in_eV": "0.56 (estimated for the indirect exciton, with the direct one at 1.41 eV, and with the binding by the Wannier–Mott model)", "energy_of_the_lowest_direct_exciton_by_G₀W₀_and_the_Wannier–Mott_model_in_eV": 1.41, "excess_of_the_least_direct_gap_over_the_band_gap_by_G₀W₀_before_the_exciton_in_eV": 0.86, "binding_energy_of_the_exciton_that_the_optical_gap_counts_in_eV": "0.01 (by the Wannier–Mott model)", "band_gap_by_G₀W₀_before_the_exciton_in_eV": 0.57, "is_found_to_have_a_dark_or_weak_lowest_exciton_with_no_bright_line_within_0.4_eV_(counted_as_no_if_its_brightness_isn't_calculated)": false}, "notes_on_the_results": {"notes": ["Band gap by G₀W₀: 0.57 eV, indirect, from Γ to X. The least direct gap is 1.42 eV, at a point near k = (0.13, 0.04, 0.01). Here k is in the reciprocal axes of the conventional cell.", "The bands' curvature at r²SCAN's least direct gap suggests an exciton with a radius of 38 Å, too wide for the equation's k-meshes, so the equation wasn't tried. The Wannier–Mott model stands in, with r²SCAN's masses and an electronic permittivity of 16.68 by perturbation theory. It gives a binding energy of 0.01 eV. The exciton's brightness isn't calculated.", "Optical gap: 0.56 eV, with a numerical error of about 0.25 eV. That error's share from the basis isn't measured for this crystal, but is taken as 40% of G₀W₀'s correction for it, and at least 0.25 eV. The optical gap is an estimate of the indirect exciton's energy. Only the direct exciton is calculated, which lies at 1.41 eV, and the indirect one is taken to be bound as strongly. Light makes an indirect exciton only with a phonon, so absorption begins weakly.", "The compact d levels of Ni converge very slowly with the basis in GW, so where they form a band edge, the gap rests on the DFT code's correction for that basis, and may be off by a few tenths of an eV. If the gap lies between d levels of Ni, it is among the least sure in GW, and two starts can differ by over 0.5 eV. Spin–orbit coupling narrows r²SCAN's gap by 0.04 eV, which isn't included."], "on_the_method": {"caveats": ["The bands' curvature at r²SCAN's least direct gap suggests an exciton with a radius of 38 Å, too wide for the equation's k-meshes, so the equation wasn't tried. The Wannier–Mott model stands in, with r²SCAN's masses and an electronic permittivity of 16.68 by perturbation theory. It gives a binding energy of 0.01 eV.", "The optical gap is an estimate of the indirect exciton's energy.", "The compact d levels of Ni converge very slowly with the basis in GW, so where they form a band edge, the gap rests on the DFT code's correction for that basis, and may be off by a few tenths of an eV."], "uncertainty_of_the_calculation": {"optical gap": "0.25 eV"}}}, "run_times": {"this_calculation": ["G₀W₀@r²SCAN quasiparticle energies with their ground state, 2 runs (3 atoms, 166 bands, 100 eV screening cutoff): 42 s (128 k-points) and 2.6 min (7×7×7 k-mesh) on 4 vCPUs (AMD EPYC).", "G₀W₀@r²SCAN quasiparticle energies without the basis correction, with their ground state (3 atoms, 7×7×7 k-mesh, 166 bands, 100 eV screening cutoff): 56 s on 4 vCPUs (Intel Xeon).", "G₀W₀@r²SCAN quasiparticle energies with the basis correction, with their ground state (3 atoms, 7×7×7 k-mesh, 121 bands, 100 eV screening cutoff): 43 s on 4 vCPUs (Intel Xeon).", "r²SCAN single point with band energies, 4 runs (3 atoms): from 2 s (7×7×7 k-mesh, bands at 3 k-points) to 5 s (9×9×9 k-mesh, bands at 1 k-point) on 4 vCPUs, summing to 16 s.", "r²SCAN DFPT permittivity and Born charges with their ground state (3 atoms, 9×9×9 k-mesh, 12×12×12 non-uniform k-mesh for the field's response in a reduced basis): 2.1 min on 4 vCPUs (Intel Xeon).", "r²SCAN+SOC single point with band energies (3 atoms, 6×6×6 k-mesh, with a search for the band edges over many further k-points): 23 s on 4 vCPUs (Intel Xeon).", "Together these used 31 vCPU-minutes."]}}